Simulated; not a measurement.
{"formula": "Sc3Zr5N8", "space_group": "R-3m", "property": "phonon-limited electrical resistivity", "method": {"name": "Harmonic phonons and their coupling to the electrons by linear response in r²SCAN, without spin–orbit coupling, and then the Boltzmann equation, whose result our own script scales to the converged plasma energy", "program": "dft", "known_error": "In our tests it gave 0.35 to 1.6 times the measured resistivities of 37 compounds, and typically 0.85 times."}, "notes": ["The mesh of phonons stands for a supercell 11 Å wide. The electrons' smearing of 0.4 eV, with which the phonons were calculated, can hide a weak charge-density wave. For the sums over the Fermi surface, the phonons and their coupling were interpolated onto a much denser mesh.", "The resistivity that is given without an axis is the inverse of the conductivity's mean over directions, the mean free path is a mean too, and the plasma energy a root mean square.", "In our tests on 20 superconductors, λ in r²SCAN was typically 1.5 times the value inferred from experiment."], "caution": "Some of these results are doubtful; see the notes after them.", "values": {"resistivity_300K_microohm_cm": 16, "resistivity_by_axis_300K_microohm_cm": {"a": 16, "c": 17}, "resistivity_rise_300K_percent_per_K": 0.46, "resistivity_77K_microohm_cm": 1.1, "resistivity_of_8nm_wire_along_best_of_three_axes_300K_microohm_cm": 29, "current_weighted_mean_free_path_300K_nm": 6.3, "drude_lifetime_300K_fs": 6.9, "electronic_thermal_conductivity_by_wiedemann_franz_300K_W_per_m_K": 45, "plasma_energy_eV": 6.6, "plasma_energy_by_axis_eV": {"a": 6.7, "c": 6.4}, "root_mean_square_fermi_speed_1e6_m_per_s": 0.85, "states_of_both_spins_at_fermi_level_per_eV_per_atom": 0.27, "electron_phonon_coupling_lambda": 0.61, "transport_electron_phonon_coupling": 0.76, "phonon_energy_below_which_half_of_the_transport_coupling_lies_meV": 32, "phonon_energy_below_which_half_of_the_resistivity_at_77K_lies_meV": 22}, "structure": {"cell": {"a": 6.433, "c": 15.79}, "sites": [["Sc", "9d", 0.5, 0, 0.5], ["Zr", "3a", 0, 0, 0], ["Zr", "3b", 0, 0, 0.5], ["Zr", "9e", 0.5, 0, 0], ["N", "6c", 0, 0, 0.2498], ["N", "18h", 0.1661, 0.8339, 0.084]], "relaxed_in": "r²SCAN", "starting_structure": "a calculated one from the Alexandria database"}, "ground_state": {"method": "r²SCAN", "program": "dft", "energy_above_hull_meV_per_atom": 7, "magnetic_order": "none"}, "notes_on_the_results": {"notes": ["In μΩ cm, the resistivity is 1207 times the transport coupling, λ_tr, over the square of the plasma energy in eV, times 0.82 for how fully 300 K excites the phonons, and times 0.95 for the rest: the current favours the states that scatter least, and the bands change within kT of the Fermi level. The rise with temperature and the value at 77 K are by Ziman's formula, which at 77 K lay 10 to 80% above the full Boltzmann equation in our tests.", "The wire is a square one along a, the best of three directions at right angles, whose walls scatter every electron diffusely. Wires in other directions may differ: in our two tests on cubic metals, they gave up to 7% more in NiAl, and about twice as much in ReO₃.", "The mean free path isn't scaled to the converged plasma energy, and its convergence with the mesh for the Fermi surface wasn't checked. With an eighth of the points on the mesh for the Fermi surface, the resistivity comes out 2% lower, and changes by up to 2% along single directions, and the wire's differs by 1%. The full mesh's density of states is within 3% of the converged one. The phonons' own mesh wasn't refined. The phonons were calculated directly at none of the wavevectors that would double the primitive cell, so an instability there could be missed."]}, "run_times": {"this_property": ["r²SCAN single point, 2 runs (16 atoms): 10 s (4×4×4 k-mesh) and 11 s (8×8×8 k-mesh) on 4 vCPUs (Intel Xeon).", "r²SCAN relaxation (16 atoms, 6×6×6 k-mesh, 4 steps): 22 s on 4 vCPUs (Intel Xeon 6975P-C).", "r²SCAN DFPT electron–phonon coupling with its ground state, Boltzmann resistivity and Eliashberg equations (16 atoms, 243 k-points, 9-point q-mesh, 4,608-point fine k- and q-mesh): 5.5 h on 60 vCPUs (Intel Xeon).", "Together these used 327 vCPU-hours."]}}